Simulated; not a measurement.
{"formula": "Co5(HPO4)2(PO4)2·4H2O", "space_group": "C2/c", "property": "orbital make-up of the electronic states", "method": {"name": "r²SCAN+U (U = 2.3 eV on Co), with Löwdin's projections of the states", "program": "our DFT code", "known_error": "In our tests on eleven compounds of Cr to Ni, VASP's U, which acts on other orbitals than our DFT code's, gave the d states 1 to 9 points more of the valence edge, in one made the lowest empty state another band's, and moved the d states' centre up by up to 0.4 eV and the anion's p down by up to 0.6 in the five where those were compared, while another choice of orbitals often changes a share by 10 to 60% of itself."}, "notes": ["Our DFT code projects the states on free atoms' orbitals, made orthogonal by Löwdin's method, and our own script averages over energy, so counts and shares are approximate.", "A shell's centre is the mean energy of the middle 80% of its filled states, over all its element's atoms, and its marks are the means around their 10% and 90% points. Its count includes its share of the bonds, so a formally empty shell has one too.", "What a shell has below the lowest energy that is counted, as in the 2s bands of N, O and F, is left out, so its count can be short.", "Energies are from the valence-band top, and states are counted down to −12 eV. A shell may have gaps between its marks, so its centre is a mean and needn't be a level. Weight in a distant band can pull a mark far out, and the centre too.", "The U lowers the filled states of the shell that it acts on and raises the empty ones, so these figures depend on its size.", "The shares of the highest filled and the lowest empty state are means over any states that are degenerate with them. Those within 0.3 eV can differ, since a flatter band nearby can outweigh that state.", "The rest of the states lies in shells that aren't named, such as most elements' outer s, or in no orbital, as between the atoms. Most metals' empty p shells aren't projected on, so their neighbours' counts and shares take in part of that weight.", "The remaining notes are on the crystal's structure and ground state.", "In our tests on oxides, the gap in r²SCAN with a U missed measured ones by 0.5 eV on average, and was about as often too wide as too narrow.", "r²SCAN+U can choose the wrong magnetic order, or give one to a crystal that really has none."], "caution": "The crystal's structure or ground state is in some doubt; see the notes after the results.", "values": {"filled_shells": {"Co 3d": {"electrons_per_atom": 7.2, "centre_eV": -2.29, "lower_mark_eV": -5.1, "upper_mark_eV": -0.2}, "H 1s": {"electrons_per_atom": 0.4, "centre_eV": -8.09, "lower_mark_eV": -9.5, "upper_mark_eV": -4.8}, "P 3p": {"electrons_per_atom": 1.1, "centre_eV": -5.7, "lower_mark_eV": -7.5, "upper_mark_eV": -2.9}, "O 2p": {"electrons_per_atom": 5.1, "centre_eV": -3.83, "lower_mark_eV": -7.7, "upper_mark_eV": -1.1}}, "shares_within_0.3_eV_of_the_valence_band_top_percent": {"Co 3d": 67, "O 2p": 32, "the rest": 1}, "shares_within_0.3_eV_of_the_conduction_band_bottom_percent": {"Co 3d": 96, "O 2p": 2, "the rest": 2}, "shares_of_the_highest_filled_state_percent": {"Co 3d": 62, "O 2p": 36, "the rest": 1}, "shares_of_the_lowest_empty_state_percent": {"Co 3d": 95, "O 2p": 2, "the rest": 2}, "other_spins_edge_below_the_valence_band_top_eV": 0.05, "other_spins_edge_above_the_conduction_band_bottom_eV": 0.03, "top_and_bottom_have_opposite_spins": true}, "structure": {"cell": {"a": 17.268, "b": 8.925, "c": 9.293, "beta": 96.52}, "sites": [["Co", "4e", 0, 0.1007, 0.25], ["Co", "8f", 0.1751, 0.0232, 0.8697], ["Co", "8f", 0.1843, 0.4145, 0.8136], ["H", "8f", 0.0237, 0.2788, 0.0156], ["H", "8f", 0.0364, 0.4387, 0.8567], ["H", "8f", 0.067, 0.4121, 0.2809], ["H", "8f", 0.2018, 0.3726, 0.5229], ["H", "8f", 0.2357, 0.1493, 0.5905], ["P", "8f", 0.083, 0.1789, 0.592], ["P", "8f", 0.1611, 0.2598, 0.1286], ["O", "8f", 0.0103, 0.2855, 0.5809], ["O", "8f", 0.0743, 0.2656, 0.1605], ["O", "8f", 0.0781, 0.0657, 0.7134], ["O", "8f", 0.0805, 0.4943, 0.3494], ["O", "8f", 0.0836, 0.1044, 0.4433], ["O", "8f", 0.1563, 0.2739, 0.6334], ["O", "8f", 0.1643, 0.2334, 0.9646], ["O", "8f", 0.2024, 0.1299, 0.2159], ["O", "8f", 0.2033, 0.406, 0.1744], ["O", "8f", 0.2407, 0.4251, 0.469]], "relaxed_in": "r²SCAN+U (U = 2.3 eV on Co)", "starting_structure": "a calculated one from the Materials Project"}, "ground_state": {"method": "r²SCAN+U", "program": "our DFT code", "energy_above_hull_meV_per_atom": 0, "magnetic_order": "ferrimagnetic"}, "notes_on_the_results": {"notes": ["The remaining notes are on the crystal's structure and ground state.", "The electrons with a U may settle in several states, and this is the lowest that a search found in this cell."]}, "run_times": {"this_property": ["Our DFT code, r²SCAN+U single point with density of states (78 atoms, 48 k-points, 294-point k-mesh for the density of states, spin-polarised): 8.2 min on 16 vCPUs (AMD EPYC)."]}}